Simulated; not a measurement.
{"material": "V₃Si on InAlAs₂(110)", "family": "semiconductors under one contact", "design": {"semiconductor": "InAlAs2", "face": "(110)", "contact": "V3Si"}, "name": "V₃Si on InAlAs₂(110)", "semiconductor": "InAlAs2", "semiconductor_face": "(110)", "contact": "V3Si", "contact_structure": "A15", "contact_space_group": "Pm-3n", "spin": "none, so any magnetic order is left out", "terminating_element": null, "segregated_element": null, "method": "Periodic cells of alternating semiconductor and contact, each with two interfaces and its own orientation of the contact, which takes the strain. The learned potential PET-MAD chose each cell's endings and arrangement. Our DFT code then relaxed all but the semiconductor's middle in r²SCAN (PAW, 480 eV). A barrier joins r²SCAN's Fermi level to the bulk's HSE06 band edges through the electrostatic potential in that middle, with spin–orbit coupling in the valence edge. It and the interface energy are means of the cell's two interfaces. The interface energy is against the bulk semiconductor and the strained contact, whose strain energy is the learned potential's, at the chemical potentials given, which are in the middle of any range that is left free, and against the pure element for any added atoms. That with no reservoir has each cell at the potentials that favour it least, of those that the two crystals allow with the difference between the two mixed elements held as given. A relaxation has settled once its forces are under 0.12 eV/Å and the next step promises under 0.03 eV, or once they are under 0.35 eV/Å and two steps have gained under 0.03 eV.", "check_against_measurements": {"summary": "The calculated electron barriers were compared with 84 published values, for cleanly laid metals and a few silicides on 16 semiconductors, and their difference between two semiconductors under one contact was 0.42 eV off (root mean square), or 0.38 eV without two partly finished cases. Diamond, SiC, GaN and ZnO were then set aside, as their barriers had been 0.6 to 1.2 eV off in separate checks of changing the contact, and on the other eleven it was 0.30 eV off, against 0.58 eV for predicting none, with barriers that were 0.16 eV too low on average, and nearly 0.4 eV on ZnS, ZnTe and CdTe. The difference between two contacts on one III–V crystal was worse than predicting none, and so was that between two nitrides or other such compounds on Si or Ge. On Ge, counting a later comparison, six of the seven contacts that were calculated under 0.35 eV measure 0.49 to 0.60. The ordered alloys, InAs, GaSb, AlSb, AlP, BP, BAs, BeTe, CdSe, the polar faces of CdS, compound contacts on any of these but Si and Ge, hole barriers, interface energies and the effect of changing the face are unchecked.", "properties": {"electron barrier": {"bar": "missed, with an error in a change of 0.42 eV, against a bar of 0.40 and 1.50 for predicting no change, once two partly finished cases are counted", "least_change_taken_as_resolved": "0.45 eV"}}, "failed": {"a barrier's change between two contacts on one III–V crystal": "an error in a change of 0.22 eV, against a bar of 0.40 and 0.17 for predicting no change", "a barrier's change between two nitrides or other such compounds on Si or Ge": "an error in a change of 0.36 eV, against a bar of 0.40 and 0.26 for predicting no change"}}, "notes": ["with one cell, the barrier is that of the arrangement found, and another search could give a different one", "arsenic's chemical potential is against its layers as r²SCAN relaxed them, which lie much further apart than in grey arsenic", "every interface is clean and at 0 K; the search lets the outer 3 to 4 Å of each crystal mix, which for a reactive metal can take up most or all of the contact, as that may be only 11 Å thick", "the search is short and can miss the lowest arrangement, and the barriers have no image lowering or band bending", "the k-mesh is shifted to leave out the zone's centre, so states at a band's very edge aren't sampled; a negative barrier means that the Fermi level lies in the band, and its size is rough", "VASP supplied the band edges' small steps from the k-mesh to the true extrema, and the spin–orbit shift", "the two mixed elements' chemical potentials differ as the energies of formation of InAs and AlAs do, or as nearly as the contact allows", "InAlAs₂ is an ordered crystal, which stands for the alloy with equal parts"], "caution": "Some of these results are doubtful; see the notes after them.", "electron_barrier_eV": 0.49, "hole_barrier_eV": 0.87, "hse06_band_gap_eV": 1.36, "interface_energy_J_per_m2": 1.0, "interface_energy_with_no_reservoir_J_per_m2": 1.51, "values_are": "means over the cells", "cells_without_a_result": 0, "barrier_standard_error_eV": 0.14, "barrier_standard_error_is": "from the 0.14 eV by which such a contact's cells usually scatter", "chemical_potentials_against_the_elements_eV": {"In": -0.37, "Al": -0.85, "As": -0.37, "V": -0.34, "Si": -1.01}, "cells": [{"contact_face": "(110)", "contact_strains_percent": [3.0, 2.6], "area_angstrom2": 98.1, "formula": "Al20As49In24Si18V67", "electron_barrier_eV": 0.49, "hole_barrier_eV": 0.87, "interface_energy_J_per_m2": 1.0, "k_mesh": [4, 2, 1], "largest_force_eV_per_angstrom": 0.062, "relaxation_settled": true, "thickest_mixed_layer_angstrom": 1.2, "contact_atoms": 85, "contact_atoms_over_3.6_angstrom_from_the_semiconductors": 44, "structure_from_the_learned_potential": {"lattice_angstrom": [[8.311, 0.0, 0.0], [0.0, 11.803, 0.0], [-0.654, 3.306, 35.073]], "species": ["V", "V", "V", "V", "V", "V", "Si", "Si", "Si", "Si", "Si", "Si", "V", "V", "V", "V", "V", "V", "As", "V", "V", "V", "V", "V", "As", "V", "V", "V", "V", "V", "As", "As", "As", "As", "As", "As", "In", "As", "In", "In", "In", "Al", "Al", "Al", "Al", "As", "As", "As", "As", "As", "As", "As", "As", "In", "In", "In", "In", "Al", "As", "Al", "As", "Al", "As", "Al", "As", "As", "As", "As", "As", "In", "In", "In", "In", "Al", "As", "Al", "As", "Al", "As", "Al", "As", "As", "As", "As", "As", "In", "In", "In", "In", "Al", "As", "Al", "As", "Al", "As", "Al", "As", "As", "As", "As", "As", "In", "In", "In", "In", "Al", "Al", "Al", "As", "As", "As", "Al", "As", "As", "In", "In", "As", "As", "In", "In", "V", "V", "V", "V", "V", "V", "V", "As", "V", "V", "V", "V", "V", "V", "V", "V", "Si", "Si", "Si", "Si", "Si", "Si", "V", "V", "V", "V", "V", "V", "V", "V", "V", "V", "V", "V", "V", "V", "V", "V", "V", "V", "Si", "Si", "Si", "Si", "Si", "Si", "V", "V", "V", "V", "V", "V", "V", "V", "V", "V", "V", "V"], "cartesian_positions_angstrom": [[7.124, 3.168, -14.692], [7.162, 0.182, -14.687], [4.347, 7.078, -14.646], [1.635, 8.082, -14.643], [4.361, 4.122, -14.649], [1.6, 11.008, -14.641], [0.87, 1.636, -14.028], [5.036, 1.563, -14.04], [6.453, 5.735, -13.99], [3.687, 9.536, -13.874], [7.874, 9.571, -13.84], [2.302, 5.582, -13.807], [5.708, 10.937, -13.181], [5.848, 8.155, -13.15], [0.148, 7.039, -13.15], [3.081, 0.238, -13.13], [2.924, 3.079, -13.093], [0.216, 4.239, -13.018], [5.847, 3.734, -12.46], [7.067, 1.628, -12.424], [3.032, 7.571, -12.28], [1.646, 9.551, -12.29], [4.314, 5.576, -12.151], [0.263, 11.518, -12.098], [1.046, 2.343, -11.577], [4.5, 1.327, -11.555], [7.132, 5.981, -11.429], [1.676, 5.118, -11.335], [7.282, 9.179, -11.323], [4.357, 9.88, -11.379], [6.293, 11.59, -10.906], [5.234, 7.528, -10.86], [0.858, 7.454, -10.87], [2.597, 11.555, -10.795], [3.953, 4.673, -9.632], [0.223, 10.392, -9.447], [6.11, 2.832, -9.578], [8.063, 4.727, -9.379], [2.608, 8.958, -9.303], [1.923, 3.055, -9.119], [5.719, 9.563, -8.726], [4.114, 5.876, -7.335], [0.029, 11.778, -7.319], [4.387, 11.686, -7.265], [8.23, 5.994, -7.26], [6.32, 1.401, -7.323], [2.188, 1.237, -7.287], [2.078, 7.261, -7.298], [6.134, 7.307, -7.287], [8.311, 10.455, -5.194], [8.311, 4.554, -5.194], [4.156, 10.455, -5.194], [4.156, 4.554, -5.194], [6.233, 8.852, -5.194], [6.233, 2.951, -5.194], [2.078, 8.852, -5.194], [2.078, 2.951, -5.194], [8.311, 0.0, -3.117], [6.233, 7.249, -3.117], [8.311, 5.901, -3.117], [6.233, 1.348, -3.117], [4.156, 0.0, -3.117], [2.078, 7.249, -3.117], [4.156, 5.901, -3.117], [2.078, 1.348, -3.117], [8.311, 10.455, -1.039], [8.311, 4.554, -1.039], [4.156, 10.455, -1.039], [4.156, 4.554, -1.039], [6.233, 8.852, -1.039], [6.233, 2.951, -1.039], [2.078, 8.852, -1.039], [2.078, 2.951, -1.039], [8.311, 0.0, 1.039], [6.233, 7.249, 1.039], [8.311, 5.901, 1.039], [6.233, 1.348, 1.039], [4.156, 0.0, 1.039], [2.078, 7.249, 1.039], [4.156, 5.901, 1.039], [2.078, 1.348, 1.039], [8.311, 10.455, 3.117], [8.311, 4.554, 3.117], [4.156, 10.455, 3.117], [4.156, 4.554, 3.117], [6.233, 8.852, 3.117], [6.233, 2.951, 3.117], [2.078, 8.852, 3.117], [2.078, 2.951, 3.117], [8.311, 0.0, 5.194], [6.233, 7.249, 5.194], [8.311, 5.901, 5.194], [6.233, 1.348, 5.194], [4.156, 0.0, 5.194], [2.078, 7.249, 5.194], [4.156, 5.901, 5.194], [2.078, 1.348, 5.194], [4.192, 4.524, 7.205], [8.226, 10.395, 7.247], [4.131, 10.41, 7.266], [0.065, 4.648, 7.336], [6.348, 3.027, 7.2], [2.014, 8.854, 7.269], [2.088, 2.977, 7.257], [6.174, 8.741, 7.372], [4.041, 5.995, 9.146], [4.272, 11.88, 9.215], [0.085, 11.774, 9.243], [6.354, 1.385, 9.254], [1.982, 7.331, 9.389], [2.12, 1.312, 9.374], [0.032, 5.694, 9.639], [6.197, 7.118, 9.55], [3.463, 4.398, 10.93], [1.095, 3.174, 11.051], [5.78, 3.029, 11.21], [0.21, 10.755, 11.527], [4.486, 11.117, 11.548], [2.485, 8.584, 11.697], [5.736, 8.318, 11.928], [7.693, 4.832, 12.247], [2.405, 0.747, 12.178], [7.632, 1.243, 12.263], [5.08, 5.536, 12.319], [6.498, 10.865, 13.13], [3.623, 2.996, 13.128], [2.322, 4.952, 13.196], [0.7, 6.79, 13.157], [5.065, 1.069, 13.255], [8.055, 9.038, 13.299], [3.602, 10.322, 13.766], [0.865, 2.415, 13.753], [6.517, 3.507, 13.81], [0.983, 11.465, 13.832], [3.877, 7.423, 13.94], [6.455, 6.375, 13.934], [4.396, 4.955, 14.689], [2.982, 1.012, 14.678], [7.17, 1.026, 14.72], [0.195, 4.811, 14.775], [5.839, 8.949, 14.767], [1.7, 9.032, 14.904], [2.308, 6.47, 15.414], [5.046, 11.331, 15.431], [2.304, 3.474, 15.434], [5.076, 2.517, 15.465], [7.89, 10.414, 15.499], [7.916, 7.442, 15.5], [7.834, 2.96, 16.341], [2.369, 10.93, 16.364], [5.097, 6.946, 16.283], [0.939, 1.04, 16.3], [3.763, 8.916, 16.342], [6.458, 4.962, 16.323], [0.974, 5.488, 17.133], [3.7, 1.526, 17.142], [6.523, 9.409, 17.183], [3.684, 4.483, 17.134], [6.475, 0.542, 17.159], [0.924, 8.416, 17.214], [5.767, 2.999, 17.93], [0.28, 10.891, 17.951], [3.023, 6.942, 17.93], [1.611, 3.011, 17.922], [4.427, 10.874, 17.951], [7.18, 6.944, 17.941], [7.826, 4.475, 18.668], [2.333, 0.552, 18.724], [5.069, 8.402, 18.722], [7.88, 1.542, 18.729], [2.366, 9.4, 18.761], [5.117, 5.48, 18.691], [5.119, 1.037, 19.56], [7.91, 8.918, 19.562], [2.301, 4.977, 19.527], [6.524, 10.926, 19.527], [0.958, 6.956, 19.607], [3.681, 2.968, 19.511]]}, "structure_relaxed_in_r2scan": {"lattice_angstrom": [[8.311, 0.0, 0.0], [0.0, 11.803, 0.0], [-0.648, 3.289, 35.065]], "species": ["V", "V", "V", "V", "V", "V", "Si", "Si", "Si", "Si", "Si", "Si", "V", "V", "V", "V", "V", "V", "As", "V", "V", "V", "V", "V", "As", "V", "V", "V", "V", "V", "As", "As", "As", "As", "As", "As", "In", "As", "In", "In", "In", "Al", "Al", "Al", "Al", "As", "As", "As", "As", "As", "As", "As", "As", "In", "In", "In", "In", "Al", "As", "Al", "As", "Al", "As", "Al", "As", "As", "As", "As", "As", "In", "In", "In", "In", "Al", "As", "Al", "As", "Al", "As", "Al", "As", "As", "As", "As", "As", "In", "In", "In", "In", "Al", "As", "Al", "As", "Al", "As", "Al", "As", "As", "As", "As", "As", "In", "In", "In", "In", "Al", "Al", "Al", "As", "As", "As", "Al", "As", "As", "In", "In", "As", "As", "In", "In", "V", "V", "V", "V", "V", "V", "V", "As", "V", "V", "V", "V", "V", "V", "V", "V", "Si", "Si", "Si", "Si", "Si", "Si", "V", "V", "V", "V", "V", "V", "V", "V", "V", "V", "V", "V", "V", "V", "V", "V", "V", "V", "Si", "Si", "Si", "Si", "Si", "Si", "V", "V", "V", "V", "V", "V", "V", "V", "V", "V", "V", "V"], "cartesian_positions_angstrom": [[7.147, 3.138, -14.686], [7.17, 0.207, -14.665], [4.346, 7.077, -14.652], [1.646, 8.093, -14.658], [4.39, 4.149, -14.623], [1.599, 11.004, -14.649], [0.883, 1.62, -14.027], [5.061, 1.562, -14.03], [6.457, 5.768, -14.022], [3.697, 9.536, -13.898], [7.876, 9.565, -13.882], [2.299, 5.602, -13.845], [5.73, 10.931, -13.154], [5.824, 8.168, -13.159], [0.156, 7.06, -13.165], [3.114, 0.213, -13.131], [2.934, 3.092, -13.111], [0.218, 4.256, -13.031], [5.886, 3.745, -12.478], [7.059, 1.604, -12.362], [3.036, 7.573, -12.3], [1.641, 9.537, -12.335], [4.343, 5.577, -12.188], [0.268, 11.483, -12.101], [1.043, 2.37, -11.565], [4.556, 1.315, -11.515], [7.14, 5.979, -11.445], [1.707, 5.092, -11.366], [7.337, 9.159, -11.325], [4.346, 9.862, -11.389], [6.289, 11.541, -10.869], [5.265, 7.525, -10.854], [0.88, 7.432, -10.886], [2.612, 11.569, -10.777], [3.985, 4.649, -9.634], [0.148, 10.315, -9.34], [6.128, 2.854, -9.572], [8.068, 4.706, -9.377], [2.579, 8.983, -9.318], [1.938, 3.056, -9.113], [5.68, 9.58, -8.693], [4.133, 5.863, -7.345], [0.001, 11.789, -7.313], [4.37, 11.709, -7.271], [8.253, 6.0, -7.281], [6.296, 1.423, -7.318], [2.169, 1.236, -7.277], [2.109, 7.274, -7.307], [6.154, 7.315, -7.297], [8.311, 10.455, -5.194], [8.311, 4.554, -5.194], [4.156, 10.455, -5.194], [4.156, 4.554, -5.194], [6.233, 8.852, -5.194], [6.233, 2.951, -5.194], [2.078, 8.852, -5.194], [2.078, 2.951, -5.194], [8.311, 0.0, -3.117], [6.233, 7.249, -3.117], [8.311, 5.901, -3.117], [6.233, 1.348, -3.117], [4.156, 0.0, -3.117], [2.078, 7.249, -3.117], [4.156, 5.901, -3.117], [2.078, 1.348, -3.117], [8.311, 10.455, -1.039], [8.311, 4.554, -1.039], [4.156, 10.455, -1.039], [4.156, 4.554, -1.039], [6.233, 8.852, -1.039], [6.233, 2.951, -1.039], [2.078, 8.852, -1.039], [2.078, 2.951, -1.039], [8.311, 0.0, 1.039], [6.233, 7.249, 1.039], [8.311, 5.901, 1.039], [6.233, 1.348, 1.039], [4.156, 0.0, 1.039], [2.078, 7.249, 1.039], [4.156, 5.901, 1.039], [2.078, 1.348, 1.039], [8.311, 10.455, 3.117], [8.311, 4.554, 3.117], [4.156, 10.455, 3.117], [4.156, 4.554, 3.117], [6.233, 8.852, 3.117], [6.233, 2.951, 3.117], [2.078, 8.852, 3.117], [2.078, 2.951, 3.117], [8.311, 0.0, 5.194], [6.233, 7.249, 5.194], [8.311, 5.901, 5.194], [6.233, 1.348, 5.194], [4.156, 0.0, 5.194], [2.078, 7.249, 5.194], [4.156, 5.901, 5.194], [2.078, 1.348, 5.194], [4.159, 4.526, 7.205], [8.239, 10.388, 7.223], [4.106, 10.422, 7.258], [0.026, 4.662, 7.356], [6.322, 3.029, 7.209], [2.012, 8.822, 7.31], [2.047, 2.986, 7.256], [6.159, 8.783, 7.34], [3.987, 6.021, 9.149], [4.255, 11.857, 9.246], [0.086, 11.747, 9.24], [6.352, 1.343, 9.237], [1.914, 7.317, 9.445], [2.115, 1.298, 9.341], [-0.121, 5.684, 9.718], [6.124, 7.213, 9.475], [3.527, 4.377, 10.921], [1.167, 3.159, 11.082], [5.89, 3.068, 11.137], [0.165, 10.808, 11.537], [4.474, 11.101, 11.568], [2.508, 8.55, 11.748], [5.741, 8.307, 11.908], [7.749, 4.779, 12.299], [2.41, 0.715, 12.205], [7.637, 1.275, 12.275], [5.147, 5.479, 12.324], [6.506, 10.877, 13.145], [3.681, 2.979, 13.119], [2.348, 4.925, 13.229], [0.703, 6.768, 13.126], [5.064, 1.051, 13.277], [8.109, 9.024, 13.304], [3.604, 10.339, 13.819], [0.917, 2.429, 13.772], [6.501, 3.469, 13.821], [0.972, 11.444, 13.87], [3.927, 7.375, 14.0], [6.501, 6.363, 13.921], [4.432, 4.936, 14.72], [2.983, 1.023, 14.702], [7.197, 1.051, 14.737], [0.192, 4.784, 14.797], [5.852, 8.957, 14.787], [1.709, 9.022, 14.925], [2.32, 6.443, 15.413], [5.064, 11.34, 15.411], [2.322, 3.505, 15.433], [5.076, 2.515, 15.476], [7.883, 10.413, 15.485], [7.934, 7.467, 15.484], [7.85, 2.963, 16.377], [2.389, 10.924, 16.343], [5.088, 6.939, 16.282], [0.949, 1.036, 16.289], [3.763, 8.9, 16.329], [6.474, 4.958, 16.334], [0.992, 5.473, 17.14], [3.72, 1.514, 17.158], [6.544, 9.398, 17.179], [3.709, 4.478, 17.147], [6.493, 0.535, 17.172], [0.948, 8.407, 17.202], [5.78, 2.993, 17.943], [0.308, 10.884, 17.937], [3.042, 6.928, 17.936], [1.637, 3.011, 17.92], [4.441, 10.869, 17.948], [7.193, 6.937, 17.931], [7.844, 4.484, 18.664], [2.351, 0.561, 18.696], [5.102, 8.406, 18.703], [7.89, 1.542, 18.695], [2.382, 9.387, 18.735], [5.121, 5.479, 18.701], [5.133, 1.027, 19.567], [7.912, 8.908, 19.55], [2.322, 4.987, 19.569], [6.534, 10.899, 19.498], [0.974, 6.943, 19.599], [3.692, 2.971, 19.514]]}}], "notes_on_the_results": {"notes": ["in cell 1 the two interfaces together are rich in the semiconductor's anions, as the search could choose among a face's endings and add atoms; a real contact with fewer to draw on could have another barrier", "the search could add or remove atoms at the chemical potentials given, as if from a reservoir, and the interface energy includes what that gained; had the two crystals been their only source, with pure elements left over or the alloy's proportions shifted, the same cells would give 1.51 J/m², or less if those elements reacted in turn"]}, "run_times": ["structure search with the learned potential PET-MAD (178 atoms): 1,752 s on 16 vCPUs (AMD EPYC).", "r²SCAN relaxation in our DFT code (178 atoms): 330 s on 16 vCPUs (AMD EPYC).", "r²SCAN single point in our DFT code (178 atoms): 253 s on 60 vCPUs (Intel Xeon)."]}